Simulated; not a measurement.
{"formula": "Ag3Ga(PO4)2", "space_group": "C2/m", "property": "phonon spectrum", "method": {"name": "harmonic phonons by finite displacements in r²SCAN", "program": "Our DFT code for the forces and phonopy 4.13 for the interpolation, with our own scripts for the force constants and sums", "known_error": "In our tests of r²SCAN, 11 of 136 crystals with a measured structure had an imaginary mode, and in 7 crystals whose lowest mode was at 20i to 73i cm⁻¹, VASP's lay within 9 cm⁻¹ of it."}, "notes": ["The force constants are from frozen waves at 6 distinct wavevectors, on a superlattice that is at least 9 Å across.", "The LO–TO splitting is from Born charges and ε∞ found by perturbation theory in our DFT code with r²SCAN.", "The optical frequencies at Γ are without the shift of the longitudinal modes.", "The zone's boundary is listed only where a wave doubles the cell.", "The dispersion's lines are in the reciprocal axes of the conventional cell, and run from Γ up to the wave that doubles the primitive cell. A point with * is interpolated, which is least sure for the lowest branches, and can make a real mode imaginary. At ζ = 0 the longitudinal modes have their shift for that direction. On a superlattice under 10 Å across, a low mode with * can be off by half or more, as one was in our test of HfVGe.", "A negative frequency is an imaginary one.", "Wavevectors q are in the reciprocal axes of the conventional cell.", "The remaining notes are on the crystal's structure and ground state.", "r²SCAN puts Cu's and Ag's filled d levels too high, so such a compound's gap is typically 0.8 to 1.5 eV too narrow, and can close."], "caution": "Some of these results are doubtful; see the notes after them.", "structure": {"cell": {"a": 8.454, "b": 5.277, "c": 7.443, "beta": 95.47}, "sites": [["Ag", "2a", 0, 0, 0], ["Ag", "4i", 0.3493, 0, 0.8403], ["Ga", "2c", 0, 0, 0.5], ["P", "4i", 0.3351, 0, 0.3042], ["O", "4i", 0.2215, 0, 0.4496], ["O", "4i", 0.2455, 0, 0.1132], ["O", "8j", 0.055, 0.2632, 0.6851]], "relaxed_in": "r²SCAN", "starting_structure": "a calculated one, made by putting other elements into a structure from the Materials Project or the Crystallography Open Database and relaxing it with the learned potential PET-OMat"}, "values": {"has_imaginary_modes": true, "most_imaginary_frequency_cm-1": -90, "most_imaginary_at": "q = (0, 0, 1/2)", "highest_frequency_cm-1": 1187, "optical_frequencies_at_gamma_cm-1": [-73, 36, 37, 47, 65, 66, 74, 100, 103, 136, 176, 185, 195, 220, 238, 244, 244, 249, 285, 328, 357, 436, 436, 441, 457, 516, 520, 531, 540, 613, 617, 937, 964, 964, 977, 977, 1002, 1111, 1114], "highest_longitudinal_frequency_at_gamma_cm-1": 1187, "frequencies_at_zone_boundary_cm-1": {"q = (0, 0, 1/2)": [-90, 29, 34, 39, 44, 63, 68, 72, 74, 83, 120, 120, 122, 135, 154, 205, 222, 243, 244, 260, 273, 281, 354, 363, 436, 437, 437, 455, 516, 520, 535, 543, 617, 640, 936, 964, 966, 976, 1002, 1013, 1117, 1154], "q = (1, 0, 0)": [-88, 22, 32, 43, 44, 54, 68, 83, 90, 102, 108, 133, 171, 191, 191, 206, 213, 238, 243, 270, 275, 296, 304, 337, 401, 439, 462, 473, 499, 523, 530, 557, 617, 625, 940, 965, 967, 975, 995, 1008, 1126, 1170], "q = (1, 0, 1/2)": [-67, 26, 34, 35, 45, 56, 69, 75, 90, 101, 124, 137, 148, 172, 201, 201, 211, 234, 237, 276, 282, 284, 314, 337, 403, 448, 450, 473, 500, 523, 530, 557, 612, 632, 939, 967, 967, 973, 988, 1018, 1127, 1166], "q = (1/2, 1/2, 1/2)": [-43, 21, 40, 47, 55, 66, 72, 81, 96, 100, 143, 147, 171, 174, 216, 225, 226, 248, 258, 264, 274, 278, 288, 345, 435, 439, 444, 460, 517, 525, 526, 550, 617, 617, 946, 956, 977, 982, 1003, 1011, 1110, 1152], "q = (1/2, 1/2, 0)": [-28, 36, 40, 52, 54, 67, 70, 83, 98, 109, 130, 159, 166, 187, 208, 213, 228, 240, 248, 270, 273, 288, 292, 348, 424, 436, 447, 463, 518, 526, 526, 554, 608, 622, 947, 957, 976, 984, 994, 1020, 1111, 1149]}, "dispersion_cm-1": {"(ζ, 0, 0)": {"ζ = 0": [-73, 0, 0, 0, 36, 37, 56, 65, 66, 73, 100, 103, 136, 177, 185, 195, 220, 238, 244, 246, 249, 323, 349, 357, 436, 436, 441, 457, 516, 520, 540, 555, 613, 621, 937, 964, 969, 977, 1002, 1008, 1114, 1160], "ζ = 1/2*": [-85, 28, 32, 39, 47, 52, 71, 75, 80, 100, 114, 115, 140, 161, 188, 204, 228, 228, 236, 264, 279, 299, 315, 357, 412, 442, 458, 460, 507, 524, 531, 558, 614, 627, 938, 965, 966, 977, 1000, 1009, 1115, 1168], "ζ = 1": [-88, 22, 32, 43, 44, 54, 68, 83, 90, 102, 108, 133, 171, 191, 191, 206, 213, 238, 243, 270, 275, 296, 304, 337, 401, 439, 462, 473, 499, 523, 530, 557, 617, 625, 940, 965, 967, 975, 995, 1008, 1126, 1170]}, "(0, ζ, 0)": {"ζ = 0": [-73, 0, 0, 0, 37, 47, 48, 65, 66, 83, 100, 107, 136, 176, 185, 195, 229, 238, 244, 249, 285, 315, 328, 357, 436, 440, 441, 457, 520, 527, 531, 540, 613, 617, 937, 964, 977, 977, 1002, 1052, 1111, 1114], "ζ = 1/2*": [22, 23, 37, 45, 52, 67, 72, 75, 99, 100, 142, 168, 172, 188, 213, 222, 228, 234, 256, 262, 268, 282, 318, 321, 430, 435, 447, 462, 518, 521, 525, 555, 611, 620, 950, 955, 983, 985, 989, 1024, 1112, 1142], "ζ = 1": [-88, 22, 32, 43, 44, 54, 68, 83, 90, 102, 108, 133, 171, 191, 191, 206, 213, 238, 243, 270, 275, 296, 304, 337, 401, 439, 462, 473, 499, 523, 530, 557, 617, 625, 940, 965, 967, 975, 995, 1008, 1126, 1170]}, "(0, 0, ζ)": {"ζ = 0": [-73, 0, 0, 0, 36, 37, 49, 66, 73, 80, 100, 103, 136, 185, 189, 195, 220, 238, 244, 249, 265, 285, 355, 357, 436, 436, 441, 457, 516, 520, 537, 540, 613, 643, 937, 964, 966, 977, 1002, 1015, 1114, 1156], "ζ = 1/4*": [-83, 22, 27, 36, 43, 49, 55, 69, 74, 83, 99, 110, 130, 164, 171, 204, 221, 241, 244, 255, 269, 284, 354, 360, 436, 437, 439, 456, 516, 520, 536, 542, 615, 642, 936, 964, 966, 977, 1002, 1014, 1116, 1155], "ζ = 1/2": [-90, 29, 34, 39, 44, 63, 68, 72, 74, 83, 120, 120, 122, 135, 154, 205, 222, 243, 244, 260, 273, 281, 354, 363, 436, 437, 437, 455, 516, 520, 535, 543, 617, 640, 936, 964, 966, 976, 1002, 1013, 1117, 1154]}}, "density_of_states": {"bin_width_cm-1": 100, "percent_of_modes": [20, 13, 18, 4, 10, 10, 5, 0, 0, 12, 3, 5], "percent_imaginary": 2.1}, "mean_frequency_cm-1": null, "zero_point_energy_meV_per_atom": null, "vibrational_entropy_J_per_K_mol_atoms": null, "isochoric_heat_capacity_J_per_K_mol_atoms": null}, "ground_state": {"method": "r²SCAN", "program": "our DFT code", "energy_above_hull_meV_per_atom": 14, "magnetic_order": "none"}, "notes_on_the_results": {"notes": ["There are imaginary modes at 6 of the 6 wavevectors that were calculated. The lowest calculated mode is 90i cm⁻¹ at q = (0, 0, 1/2). It has 97% of its kinetic energy on O. O moves furthest. So the crystal would distort at 0 K, unless zero-point motion prevents it. Heat can make such a structure stable, which harmonic phonons can't show.", "The sums over the modes don't count as values, since they need every mode to be real. With every imaginary mode, which is 2.1% of all, taken as a real one of the same size, the sums over the zone give a mean frequency of 406 cm⁻¹, a zero-point energy of 75.5 meV per atom, and at 298 K an entropy of 24.4 and a heat capacity of 17.9 J/(K·mol of atoms). The lowest gap in the spectrum runs from 367 to 401 cm⁻¹."]}, "run_times": {"this_property": ["Our DFT code, r²SCAN single point (14 atoms, 192 k-points): 23 s on 4 vCPUs (AMD EPYC).", "Our DFT code, r²SCAN single point, 117 runs: from 7 s (14 atoms, 192 k-points) to 36 s (28 atoms, 96 k-points) on 16 vCPUs, summing to 42 min.", "Our DFT code, r²SCAN DFPT permittivity and Born charges with their ground state (14 atoms, 96 k-points, further k-points of its own for the field's response): 24 s on 16 vCPUs (AMD EPYC).", "phonopy, phonon spectrum and thermal properties from given force constants (14 atoms): 5 s on 4 vCPUs (AMD EPYC).", "phonopy, phonon density of states from given force constants (14 atoms): 3 s on 4 vCPUs (AMD EPYC).", "phonopy, phonon dispersion from given force constants (14 atoms): 1 s on 4 vCPUs (AMD EPYC).", "Together these used 11 vCPU-hours."]}}